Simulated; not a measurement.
{"formula": "Rb2PtC2", "space_group": "P-3m1", "property": "band gap", "method": {"name": "HSE06, without phonons or spin–orbit coupling, but for the values that name the coupling", "program": "dft", "known_error": "In our tests on nine compounds of Pd, Pt or Ir without moments, none an oxide, fluoride or chloride, HSE06 missed the measured gap by 0.3 eV on average, either way."}, "notes": ["The change that spin–orbit coupling makes to the gap is from HSE06 made self-consistent with it."], "structure": {"cell": {"a": 5.397, "c": 5.207}, "sites": [["Rb", "2d", "1/3", "2/3", 0.281], ["Pt", "1a", 0, 0, 0], ["C", "2c", 0, 0, 0.3784]], "relaxed_in": "r²SCAN", "starting_structure": "a measured one from the Crystallography Open Database"}, "values": {"band_gap_eV": 1.79, "gap_type": "direct", "valence_top_at": "L", "conduction_bottom_at": "L", "least_direct_gap_eV": 1.79, "band_gap_with_spin_orbit_eV": 1.48, "least_direct_gap_with_spin_orbit_eV": 1.48}, "ground_state": {"method": "r²SCAN", "program": "dft", "energy_above_hull_meV_per_atom": 0, "band_gap_eV": 1.24, "band_gap_with_spin_orbit_eV": 0.92, "magnetic_order": "none"}, "run_times": {"this_property": ["HSE06 single point with band energies, 2 runs (5 atoms): 8 s (36 k-points, bands at 1 k-point) and 11 s (5×5×5 k-mesh, bands at 8 k-points) on 16 vCPUs.", "HSE06+SOC single point with band energies (5 atoms, 36 k-points, bands at 1 k-point): 30 s on 16 vCPUs (AMD EPYC).", "Together these used 13 vCPU-minutes."]}}